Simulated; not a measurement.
{"formula": "CsBa2Nb3O10", "space_group": "P4/mmm", "property": "effective masses", "method": {"name": "r²SCAN without spin–orbit coupling or phonons, as the bare bands' conductivity masses, averaged over each edge's carriers at 300 K", "program": "The DFT code and BoltzTraP2 26.3.1", "known_error": "In our tests against HSE06 with spin–orbit coupling, r²SCAN's mean masses were 8% off for the electrons of 12 semiconductors and 13% off for the holes of nine, which were mostly too light."}, "notes": ["A carrier's mass is the harmonic mean over directions.", "The distance to the next band is the least at one k-point, among the states within 0.1 eV of the edge.", "Values are capped at 50 mₑ. A heavier mass is only rough, and the interpolation's noise can make it far too light.", "The remaining notes are on the crystal's structure and ground state.", "The gap in r²SCAN is typically 20 to 30% too narrow, by our tests."], "structure": {"cell": {"a": 3.977, "c": 15.78}, "sites": [["Cs", "1a", 0, 0, 0], ["Ba", "2g", 0, 0, 0.3566], ["Nb", "1d", 0.5, 0.5, 0.5], ["Nb", "2h", 0.5, 0.5, 0.2101], ["O", "2e", 0, 0.5, 0.5], ["O", "2h", 0.5, 0.5, 0.0991], ["O", "2h", 0.5, 0.5, 0.3755], ["O", "4i", 0, 0.5, 0.2349]], "relaxed_in": "r²SCAN", "starting_structure": "a measured one from the Crystallography Open Database"}, "values": {"electron_mass_mₑ": 0.46, "electron_masses_by_direction_mₑ": {"in the ab plane": 0.31, "along c": "over 50"}, "electron_density_of_states_mass_mₑ": 0.88, "effective_density_of_conduction_states_at_300_K_per_cm3": 2.1e+19, "conduction_bottom_at": "Γ", "distance_to_the_next_conduction_band_eV": 0.53, "hole_mass_mₑ": 2.0, "hole_masses_by_direction_mₑ": {"in the ab plane": 1.3, "along c": "over 50"}, "hole_density_of_states_mass_mₑ": 3.6, "effective_density_of_valence_states_at_300_K_per_cm3": 1.7e+20, "valence_top_at": "A", "distance_to_the_next_valence_band_eV": 0.0}, "ground_state": {"method": "r²SCAN", "program": "dft", "energy_above_hull_meV_per_atom": 0, "magnetic_order": "none"}, "notes_on_the_results": {"notes": ["Electrons, whose edge lies at Γ: 0.31 mₑ in the ab plane and over 100000 along c, with a harmonic mean of 0.46. Their density-of-states mass, with all bands and valleys, is 0.88 mₑ. At the edge's own wavevector, the next band lies 0.55 eV higher. Among the states within 0.1 eV of the edge, that vertical distance falls to about 0.53 eV.", "Holes, whose edge lies at A: 1.31 mₑ in the ab plane and over 8400 along c, with a harmonic mean of 1.97. Their density-of-states mass, with all bands and valleys, is 3.64 mₑ. Two bands meet at the edge."]}, "run_times": {"this_property": ["r²SCAN single point with band energies, 2 runs (16 atoms, 32 k-points): 9 s (bands at 2 k-points) and 14 s (bands at 40 k-points) on 4 vCPUs (AMD EPYC).", "r²SCAN single point with band energies, 5 runs (16 atoms, 32 k-points): from 9 s (bands at 93 k-points) to 17 s (bands at 320 k-points) on 16 vCPUs (AMD EPYC), summing to 65 s.", "BoltzTraP2, band interpolation and Boltzmann transport (16 atoms, 6 bands, 363 irreducible k-points): 10 s on 4 vCPUs (AMD EPYC).", "Together these used 20 vCPU-minutes."]}}